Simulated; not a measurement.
{"formula": "Ca2MnO4", "space_group": "Cmce", "property": "a calculation that gave no result", "of": {"calculation": "magnetocrystalline anisotropy", "settings": {"functional": "r2SCAN", "self-consistent": false}}, "method": {"name": "magnetocrystalline anisotropy, for the crystal as relaxed in r²SCAN+U (U = 1.7 eV on Mn)", "program": "dft"}, "notes": ["The remaining notes are on the crystal's structure and ground state.", "In our tests on oxides, the gap in r²SCAN with a U missed measured ones by 0.5 eV on average, and was about as often too wide as too narrow.", "r²SCAN+U can choose the wrong magnetic order, or give one to a crystal that really has none."], "structure": {"cell": {"a": 12.067, "b": 5.169, "c": 5.169}, "sites": [["Ca", "8d", 0.3514, 0, 0], ["Mn", "4a", 0, 0, 0], ["O", "8d", 0.161, 0, 0], ["O", "8f", 0, 0.2053, 0.2947]], "relaxed_in": "r²SCAN+U (U = 1.7 eV on Mn)", "starting_structure": "a calculated one from the Alexandria database"}, "ground_state": {"method": "r²SCAN+U", "program": "dft", "energy_above_hull_meV_per_atom": 0, "magnetic_order": "antiferromagnetic"}, "notes_on_the_results": {"notes": ["The anisotropy is not settled, since the spins' response to spin–orbit coupling comes out unstable. An unstable response may be the method's fault, or the calculated collinear order may be no minimum.", "The remaining notes are on the crystal's structure and ground state.", "The crystal's relaxation began in space group Pbca with 28 atoms in the primitive cell, and ended within 0.03 Å of the higher symmetry of space group Cmce."]}, "run_times": {"this_calculation": ["r²SCAN single point with force-theorem magnetic anisotropy, stopped by an error, 3 runs (28 atoms, 36 k-points, spin-polarised): 60 s to 1.7 min each on 16 vCPUs, summing to 4.0 min."]}}